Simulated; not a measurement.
{"formula": "K3Sr2BiO6", "space_group": "C2/m", "property": "spin–orbit splittings at the band edges", "method": {"name": "r²SCAN with spin–orbit coupling", "program": "dft", "known_error": "In our tests on 11 semiconductors with no atom heavier than tellurium, r²SCAN's split-off energies were typically 5% under the measured ones (in Carrier and Wei, arXiv:cond-mat/0403409), while its gaps are usually too narrow, and its spin splittings have had only one test against measurement (Sakano et al., arXiv:1205.3005)."}, "notes": ["The bands, and so the gap, were made self-consistent with spin–orbit coupling, with no atom moved.", "The crystal has an inversion, which with time reversal keeps every level twofold, so no band's spins are split.", "Coordinates of k are in the reciprocal axes of the conventional cell.", "The remaining notes are on the crystal's structure and ground state.", "The gap in r²SCAN is typically 20 to 30% too narrow, by our tests."], "values": {"r²SCAN_gap_without_the_coupling_eV": 2.08, "r²SCAN_gap_with_the_coupling_eV": 2.1, "valence_top_at": "near k = (0.11, 1, 0.31)", "conduction_bottom_at": "Γ", "valence_spin_splitting_meV": 0, "valence_spin_splitting_coefficient_α_eV_Å": 0, "conduction_spin_splitting_meV": 0, "conduction_spin_splitting_coefficient_α_eV_Å": 0}, "structure": {"cell": {"a": 6.218, "b": 10.76, "c": 6.535, "beta": 108.7}, "sites": [["K", "2a", 0, 0, 0], ["K", "4g", 0, 0.3344, 0], ["Sr", "4h", 0, 0.1668, 0.5], ["Bi", "2d", 0, 0.5, 0.5], ["O", "4i", 0.2765, 0, 0.6941], ["O", "8j", 0.2102, 0.3553, 0.696]], "relaxed_in": "r²SCAN", "starting_structure": "a guess, made by putting other elements into another crystal's structure, and relaxing or resizing it with learned potentials"}, "ground_state": {"method": "r²SCAN", "program": "dft", "energy_above_hull_meV_per_atom": 0, "magnetic_order": "none"}, "notes_on_the_results": {"notes": ["Without the coupling, neither edge is a threefold level that lies clear of the other bands, so no split-off energy is given."]}, "run_times": {"this_property": ["r²SCAN+SOC single point with band energies (12 atoms, 45 k-points, with a search for the band edges over many further k-points): 29 s on 16 vCPUs (Intel Xeon)."]}}